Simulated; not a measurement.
{"formula": "Pd5SnSi", "space_group": "P4/mmm", "property": "Seebeck coefficient against doping and temperature", "of": {"carriers": "holes"}, "method": {"name": "Boltzmann equation at a constant relaxation time, on r²SCAN's bands with spin–orbit coupling", "program": "The DFT code and BoltzTraP2 26.3.1", "known_error": "In our tests on six undoped semimetals at 300 K, it had the wrong sign in four, and missed the measured coefficients by 9 to 177 μV/K. In later tests with the DFT code on ScAs and WSi₂, whose bands overlap by over 1 eV, it had the right signs, and missed their small coefficients by up to 7 μV/K. Our only test on a doped crystal whose bands overlap by over 0.1 eV in r²SCAN was Cu₃SbSe₄, which is really a semiconductor, and there it missed measured coefficients by up to 340 μV/K."}, "notes": ["Each mass is that of one parabolic band with as many holes and the same conductivity or Seebeck coefficient. Those are of the holes alone, and count the undoped crystal's own among them.", "The values without an axis are for grains of all orientations side by side.", "While one sign of carrier conducts, the coefficient depends on how the relaxation time changes with energy, and not on its length. The second set of values has scattering in proportion to the density of states, which in doped crystals missed measurements by more, nearly always falling short, and sometimes had the wrong sign. Among undoped semimetals it had the measured sign in CoSi, NbP, NbAs, TaAs and ScAs, but on r²SCAN's bands not in Fe₂VAl.", "Doping only moves the Fermi level in the static crystal's bands, which is crude at 10²¹ per cm³. Phonon drag and polarons are left out, and whether the crystal can be so doped or so heated isn't calculated."], "caution": "Some of these results are doubtful; see the notes after them.", "structure": {"cell": {"a": 3.972, "c": 6.944}, "sites": [["Pd", "1a", 0, 0, 0], ["Pd", "4i", 0, 0.5, 0.2957], ["Sn", "1c", 0.5, 0.5, 0], ["Si", "1b", 0, 0, 0.5]], "relaxed_in": "r²SCAN", "starting_structure": "a calculated one from the Materials Project"}, "values": {"net_doping_per_cm3": [1e+18, 1e+19, 1e+20, 1e+21], "seebeck_coefficient_microvolt_per_K": {"300 K": [4, 4, 4, 8], "600 K": [7, 7, 8, 14], "900 K": [9, 9, 10, 18]}, "seebeck_coefficient_with_scattering_by_density_of_states_microvolt_per_K": {"300 K": [8, 8, 8, 2], "600 K": [12, 12, 12, 6], "900 K": [14, 14, 14, 9]}, "seebeck_coefficient_by_axis_microvolt_per_K": {"a": {"300 K": [4, 4, 5, 8], "600 K": [7, 7, 8, 15], "900 K": [9, 9, 10, 19]}, "c": {"300 K": [3, 3, 4, 7], "600 K": [6, 6, 7, 13], "900 K": [8, 8, 9, 17]}}, "conductivity_over_relaxation_time_1e18_per_ohm_m_s": {"300 K": [250, 250, 250, 270], "600 K": [250, 250, 260, 270], "900 K": [260, 260, 260, 280]}, "conductivity_over_relaxation_time_by_axis_1e18_per_ohm_m_s": {"a": {"300 K": [230, 240, 240, 260], "600 K": [240, 240, 240, 260], "900 K": [250, 250, 250, 270]}, "c": {"300 K": [280, 280, 280, 300], "600 K": [280, 280, 280, 300], "900 K": [290, 290, 290, 310]}}, "undoped_seebeck_coefficient_microvolt_per_K": {"300 K": 4, "600 K": 7, "900 K": 9}, "undoped_seebeck_coefficient_with_scattering_by_density_of_states_microvolt_per_K": {"300 K": 8, "600 K": 12, "900 K": 14}, "undoped_seebeck_coefficient_by_axis_microvolt_per_K": {"a": {"300 K": 4, "600 K": 7, "900 K": 9}, "c": {"300 K": 3, "600 K": 6, "900 K": 8}}, "undoped_conductivity_over_relaxation_time_1e18_per_ohm_m_s": {"300 K": 250, "600 K": 250, "900 K": 260}, "undoped_conductivity_over_relaxation_time_by_axis_1e18_per_ohm_m_s": {"a": {"300 K": 230, "600 K": 240, "900 K": 250}, "c": {"300 K": 280, "600 K": 280, "900 K": 290}}, "undoped_carriers_of_each_sign_per_cm3": {"300 K": 1.7e+21, "600 K": 1.8e+21, "900 K": 1.9e+21}, "fermi_level_below_the_valence_band_top_eV": {"300 K": [1.5, 1.5, 1.51, 1.61], "600 K": [1.5, 1.5, 1.51, 1.61], "900 K": [1.51, 1.51, 1.52, 1.6]}, "conductivity_mass_in_electron_masses": {"300 K": [0.31, 0.31, 0.31, 0.33], "600 K": [0.32, 0.32, 0.32, 0.33], "900 K": [0.32, 0.32, 0.32, 0.34]}, "seebeck_mass_in_electron_masses": {"300 K": [0.83, 0.84, 0.85, 0.93], "600 K": [0.84, 0.84, 0.85, 0.93], "900 K": [0.84, 0.84, 0.85, 0.93]}, "highest_power_factor_over_relaxation_time_1e10_W_per_m_K2_s": {"300 K": 1.6, "600 K": 5.3, "900 K": 9.2}, "doping_at_that_power_factor_per_cm3": {"300 K": 1e+21, "600 K": 1e+21, "900 K": 1e+21}, "seebeck_coefficient_at_that_power_factor_microvolt_per_K": {"300 K": 8, "600 K": 14, "900 K": 18}, "overlap_of_these_bands_eV": 2.42}, "ground_state": {"method": "r²SCAN", "program": "dft", "energy_above_hull_meV_per_atom": 0, "magnetic_order": "none"}, "notes_on_the_results": {"notes": ["The undoped crystal's own electrons and holes change the coefficient by 10 μV/K or more up to 10²⁰ per cm³ at 300 K, up to 10²¹ at 600 K and up to 10²¹ at 900 K, and the second set's often at heavier doping and lower temperature too. Those values hang on the overlap, and on giving electrons and holes the same relaxation time.", "The bands have an overlap of 2.42 eV, against an overlap of 2.53 eV without spin–orbit coupling. A narrow gap or an overlap can change much with the method, and these results with it.", "Within 0.3 eV of their top, the valence bands have maxima at Z (one valley). Valleys with a barrier of under 15 meV between them count as one.", "BoltzTraP2 interpolated the bands from 823 k-points that symmetry leaves distinct, and misses further points in and around the overlap by about 10 meV.", "If the real crystal has a gap, even HSE06 may leave it too narrow or closed, since the structure was relaxed without one, which can move the bonds that set it.", "The undoped values hang on the overlap, and the coefficient above all on the assumption that electrons and holes have the same relaxation time.", "The highest power factor is sought among the dopings of 10¹⁷ to 10²¹ per cm³ that give the coefficient the carriers' own sign, and leave the Fermi level within 0.5 eV of the overlap. At 300, 600 and 900 K it is still rising at one of those limits. At 300, 600 and 900 K its coefficient is under 100 μV/K in size, so the carriers' own conduction of heat would leave a poor thermoelectric."]}, "run_times": {"this_property": ["r²SCAN+SOC single point with band energies, 4 runs (7 atoms, 486 k-points): from 11 s (bands at 50 k-points) to 42 s (bands at 274 k-points) on 16 vCPUs (AMD EPYC), summing to 1.9 min.", "BoltzTraP2, band interpolation and Boltzmann transport (7 atoms, 13 bands, 823 irreducible k-points): 35 s on 4 vCPUs (Intel Xeon).", "BoltzTraP2, band interpolation and search for valleys (7 atoms, 13 bands, 823 irreducible k-points): 29 s on 4 vCPUs (Intel Xeon).", "Together these used 35 vCPU-minutes."]}}